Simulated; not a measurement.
{"series": "Permittivity and gap: rutile TiO₂ with 1 Be for Ti in 8 formula units, made neutral, in the lowest arrangement found, stress-free", "what_changes": "what makes it neutral", "about": "These values are gathered from the members' own records, and the series may have further members that aren't given here. A pair of members is compared in the methods that have both. The methods disagree on it if two put it in opposite orders, each by more than any stated margin, and it's otherwise too close to tell if one is within that margin. Signs are counted likewise. A percentage is null where the mean size is within the margin. Agreement between methods doesn't show that they're right.", "quantities": [{"quantity": "1000 over the mean static permittivity", "methods_and_checks": ["DFT in VASP at 0 K, in small ordered cells, from structures that the learned potential PET-MAD proposed. Each functional has its own relaxations. A ferroelectric cell's permittivity is that of one frozen domain. So a dopant or strain that makes it more polar can lower it here, and yet raise it at room temperature, by bringing the Curie point nearer. No such permittivity has a check against measurements. Of the checks against measurements that bear on such cells, r²SCAN+rVV10 passed 1 and missed 3, as the members' records say. It missed the check of changes with doping and alloying. A doped cell is one arrangement in one shape of cell, either of which can decide the sign of a change. Undoped rutile TiO₂ is much too soft here. Its permittivity in r²SCAN+rVV10 is about 270 along a and 440 along c, against a measured 90 and 167 at room temperature, and 115 and 251 at 4 K (Samara and Peercy). So it probably turns polar too readily with strain or dopants. In PBEsol even the stress-free crystal distorts, by its vibration at (½, ½, ¼), which the real one doesn't."], "members": [{"member": "1 O vacancy", "note": "By formal charges, its ions' shifts give a polarisation in µC/cm² of 22.5 in r²SCAN+rVV10, 23.1 in PBEsol and 21.5 in the LDA. Its own record lists a doubt.", "r²SCAN+rVV10": 20.5, "PBEsol": 18.6, "LDA": 21.2}, {"member": "1 W for Ti", "note": "By formal charges, its ions' shifts give a polarisation in µC/cm² of 20.8 in r²SCAN+rVV10, 22 in PBEsol and 22.3 in the LDA. Its own record lists a doubt.", "r²SCAN+rVV10": 18.2, "PBEsol": 16.2, "LDA": 16.9}, {"member": "1 interstitial Be", "note": "By formal charges, its ions' shifts give a polarisation in µC/cm² of 4.8 in r²SCAN+rVV10, 4.4 in PBEsol and 4.2 in the LDA. Its own record lists a doubt.", "r²SCAN+rVV10": 7.2, "PBEsol": 6.2, "LDA": 6.2}, {"member": "2 F for O", "note": "By formal charges, its ions' shifts give a polarisation in µC/cm² of 14 in r²SCAN+rVV10, 15.2 in PBEsol and 13.3 in the LDA. Its own record lists a doubt.", "r²SCAN+rVV10": 12.7, "PBEsol": 12.4, "LDA": 12.9}, {"member": "2 Sb for Ti", "note": "As the cell repeats, its added Be and Sb atoms form an endless network of sites under 4.7 Å apart. By formal charges, its ions' shifts give a polarisation in µC/cm² of 28.2 in r²SCAN+rVV10, 29.4 in PBEsol and 28.4 in the LDA. Its own record lists a doubt.", "r²SCAN+rVV10": 27.5, "PBEsol": 25.7, "LDA": 28.5}, {"member": "2 Ta for Ti", "note": "As the cell repeats, its added Ta and Be atoms form an endless network of sites under 4.7 Å apart. By formal charges, its ions' shifts give a polarisation in µC/cm² of 21.2 in r²SCAN+rVV10, 19.8 in PBEsol and 22.1 in the LDA. Its own record lists a doubt.", "r²SCAN+rVV10": 14.3, "PBEsol": 14.0, "LDA": 14.5}, {"member": "2 interstitial H", "note": "By formal charges, its ions' shifts give a polarisation in µC/cm² of 16.4 in r²SCAN+rVV10, 15.6 in PBEsol and 16.9 in the LDA. Its own record lists a doubt.", "r²SCAN+rVV10": 18.7, "PBEsol": 16.9, "LDA": 17.9}], "agreement": {"margin": 0.4, "all methods": {"on_each_member's_sign": {"agree": 7, "disagree": 0}, "on_each_pair's_order": {"agree": 21, "disagree": 0}}, "PBEsol against r²SCAN+rVV10": {"on_each_member's_sign": {"agree": 7, "disagree": 0}, "on_each_pair's_order": {"agree": 21, "disagree": 0}, "mean_difference": -1.3, "mean_absolute_difference_as_percent_of_the_mean_size": 7.6, "mean_absolute_difference_in_changes_between_members_as_percent_of_their_mean_size": 11.2}, "LDA against r²SCAN+rVV10": {"on_each_member's_sign": {"agree": 7, "disagree": 0}, "on_each_pair's_order": {"agree": 21, "disagree": 0}, "mean_difference": -0.143, "mean_absolute_difference_as_percent_of_the_mean_size": 4.4, "mean_absolute_difference_in_changes_between_members_as_percent_of_their_mean_size": 14.0}}}, {"quantity": "the permittivity between fields of ±1 MV/cm along the most polarisable axis", "methods_and_checks": ["DFT in VASP at 0 K, in small ordered cells, from structures that the learned potential PET-MAD proposed. Each functional has its own relaxations. Of the checks against measurements that bear on such cells, r²SCAN+rVV10 passed none and missed 1, as the members' records say. A doped cell is one arrangement in one shape of cell, either of which can decide the sign of a change."], "members": [{"member": "1 O vacancy", "note": "Its own record lists a doubt.", "r²SCAN+rVV10": 52.7, "PBEsol": 59.4, "LDA": 51.4}, {"member": "1 W for Ti", "note": "Its own record lists a doubt.", "r²SCAN+rVV10": 64.1, "PBEsol": 73.5, "LDA": 73.6}, {"member": "1 interstitial Be", "note": "The field switches it in every functional. Its own record lists a doubt.", "r²SCAN+rVV10": 261.0, "PBEsol": 305.0, "LDA": 231.0}, {"member": "2 F for O", "note": "Its own record lists a doubt.", "r²SCAN+rVV10": 87.8, "PBEsol": 98.8, "LDA": 83.1}, {"member": "2 Sb for Ti", "note": "As the cell repeats, its added Be and Sb atoms form an endless network of sites under 4.7 Å apart. Its own record lists a doubt.", "r²SCAN+rVV10": 38.5, "PBEsol": 41.1, "LDA": 37.1}, {"member": "2 Ta for Ti", "note": "As the cell repeats, its added Ta and Be atoms form an endless network of sites under 4.7 Å apart. Its own record lists a doubt.", "r²SCAN+rVV10": 144.0, "PBEsol": 113.0, "LDA": 112.0}, {"member": "2 interstitial H", "note": "Its own record lists a doubt.", "r²SCAN+rVV10": 63.9, "PBEsol": 71.1, "LDA": 65.6}], "agreement": {"margin": 6.9, "all methods": {"on_each_member's_sign": {"agree": 7, "disagree": 0}, "on_each_pair's_order": {"agree": 20, "disagree": 0, "too_close_to_tell": 1}}, "PBEsol against r²SCAN+rVV10": {"on_each_member's_sign": {"agree": 7, "disagree": 0}, "on_each_pair's_order": {"agree": 20, "disagree": 0, "too_close_to_tell": 1}, "mean_difference": 7.13, "mean_absolute_difference_as_percent_of_the_mean_size": 15.7, "mean_absolute_difference_in_changes_between_members_as_percent_of_their_mean_size": 28.0}, "LDA against r²SCAN+rVV10": {"on_each_member's_sign": {"agree": 7, "disagree": 0}, "on_each_pair's_order": {"agree": 20, "disagree": 0, "too_close_to_tell": 1}, "mean_difference": -8.31, "mean_absolute_difference_as_percent_of_the_mean_size": 11.3, "mean_absolute_difference_in_changes_between_members_as_percent_of_their_mean_size": 21.9}}}, {"quantity": "the gap, in eV", "methods_and_checks": ["DFT in VASP at 0 K, in small ordered cells, from structures that the learned potential PET-MAD proposed. Each functional has its own relaxations, but for the hybrids and any G₀W₀, which are on the r²SCAN+rVV10 structures. Of the checks against measurements that bear on such cells, HSE06 passed 1 and missed none, as the members' records say. A doped cell is one arrangement in one shape of cell, either of which can decide the sign of a change."], "members": [{"member": "1 O vacancy", "note": "Its own record lists a doubt.", "r²SCAN+rVV10": 2.75, "PBEsol": 2.38, "LDA": 2.34, "HSE06": 3.96, "dielectric-dependent hybrid": 3.87}, {"member": "1 W for Ti", "note": "Its own record lists a doubt.", "r²SCAN+rVV10": 2.64, "PBEsol": 2.26, "LDA": 2.2, "HSE06": 3.78, "dielectric-dependent hybrid": 3.66}, {"member": "1 interstitial Be", "note": "Its own record lists a doubt.", "r²SCAN+rVV10": 2.62, "PBEsol": 2.26, "LDA": 2.22, "HSE06": 3.85, "dielectric-dependent hybrid": 3.65}, {"member": "2 F for O", "note": "Its own record lists a doubt.", "r²SCAN+rVV10": 2.58, "PBEsol": 2.26, "LDA": 2.19, "HSE06": 3.8, "dielectric-dependent hybrid": 3.66}, {"member": "2 Sb for Ti", "note": "As the cell repeats, its added Be and Sb atoms form an endless network of sites under 4.7 Å apart. Its own record lists a doubt.", "r²SCAN+rVV10": 2.35, "PBEsol": 1.84, "LDA": 1.89, "HSE06": 3.54, "dielectric-dependent hybrid": 3.55}, {"member": "2 Ta for Ti", "note": "As the cell repeats, its added Ta and Be atoms form an endless network of sites under 4.7 Å apart. Its own record lists a doubt.", "r²SCAN+rVV10": 2.76, "PBEsol": 2.4, "LDA": 2.37, "HSE06": 4.01, "dielectric-dependent hybrid": 3.87}, {"member": "2 interstitial H", "note": "Its own record lists a doubt.", "r²SCAN+rVV10": 2.66, "PBEsol": 2.27, "LDA": 2.23, "HSE06": 3.91, "dielectric-dependent hybrid": 3.78}], "agreement": {"margin": 0.02, "all methods": {"on_each_member's_sign": {"agree": 7, "disagree": 0}, "on_each_pair's_order": {"agree": 14, "disagree": 0, "too_close_to_tell": 7}}, "PBEsol against r²SCAN+rVV10": {"on_each_member's_sign": {"agree": 7, "disagree": 0}, "on_each_pair's_order": {"agree": 14, "disagree": 0, "too_close_to_tell": 7}, "mean_difference": -0.384, "mean_absolute_difference_as_percent_of_the_mean_size": 14.7, "mean_absolute_difference_in_changes_between_members_as_percent_of_their_mean_size": 40.4}, "LDA against r²SCAN+rVV10": {"on_each_member's_sign": {"agree": 7, "disagree": 0}, "on_each_pair's_order": {"agree": 16, "disagree": 0, "too_close_to_tell": 5}, "mean_difference": -0.417, "mean_absolute_difference_as_percent_of_the_mean_size": 15.9, "mean_absolute_difference_in_changes_between_members_as_percent_of_their_mean_size": 21.1}, "HSE06 against r²SCAN+rVV10": {"on_each_member's_sign": {"agree": 7, "disagree": 0}, "on_each_pair's_order": {"agree": 17, "disagree": 0, "too_close_to_tell": 4}, "mean_difference": 1.21, "mean_absolute_difference_as_percent_of_the_mean_size": 46.2, "mean_absolute_difference_in_changes_between_members_as_percent_of_their_mean_size": 29.2}, "dielectric-dependent hybrid against r²SCAN+rVV10": {"on_each_member's_sign": {"agree": 7, "disagree": 0}, "on_each_pair's_order": {"agree": 16, "disagree": 0, "too_close_to_tell": 5}, "mean_difference": 1.1, "mean_absolute_difference_as_percent_of_the_mean_size": 41.8, "mean_absolute_difference_in_changes_between_members_as_percent_of_their_mean_size": 47.2}}}]}